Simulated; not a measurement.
{"formula": "IrSn", "space_group": "P6_3/mmc", "property": "pair of antisites", "of": {"defect": "Ir and Sn on each other's sites", "charge": 0}, "method": {"name": "r²SCAN supercell, relaxed in a fixed cell", "program": "dft", "known_error": "It wasn't checked against measurement; in seven tests a larger cell changed it by up to 0.34 eV, and may change it by more where the two atoms aren't neighbours or leave their sites."}, "notes": ["Two nearby atoms of unlike elements, from among Ir and Sn, were exchanged in a supercell of 48 atoms that repeats every 9.8 Å, and all atoms were relaxed in the fixed cell.", "The values leave out spin–orbit coupling."], "values": {"energy_to_exchange_two_nearby_atoms_eV": 3.07}, "structure": {"cell": {"a": 3.989, "c": 5.634}, "sites": [["Ir", "2a", 0, 0, 0], ["Sn", "2c", "1/3", "2/3", 0.25]], "relaxed_in": "r²SCAN", "starting_structure": "a measured one from the Crystallography Open Database"}, "ground_state": {"method": "r²SCAN", "program": "dft", "energy_above_hull_meV_per_atom": 0, "magnetic_order": "none"}, "notes_on_the_results": {"notes": ["The pair is Ir–Sn (2.70 Å), whose exchange takes 3.07 eV.", "The mean distance to the atoms that were nearest to each site goes from 2.73 to 2.94 Å with Sn on Ir's site and from 2.70 to 2.61 Å with Ir on Sn's site. The distances that shorten by 0.4 Å or more, to under 3.6 Å, are 2 Ir–Sn from 3.99 to 3.10 Å, 2 Ir–Sn from 3.64 to 3.12 Å and 1 Ir–Ir from 3.99 to 3.59 Å. One Sn atom moves by 0.8 Å.", "A learned potential (PET-OMat) gave DFT its first guess, and found no other low minimum by pushing the atoms around this pair, leaving aside any in which it goes back."]}, "run_times": {"this_property": ["The learned potential PET-OMat, relaxations of a supercell with an antisite pair (48 atoms, 1 defect position): 34 s on 16 vCPUs (AMD EPYC).", "r²SCAN relaxation in a fixed cell, 2 runs (48 atoms, 3×3×3 k-mesh): 7.5 min (4 steps) and 14 min (7 steps) on 16 vCPUs (AMD EPYC).", "r²SCAN single point, 5 runs: from 21 s (4 atoms, 2,100 k-points) to 27 min (48 atoms, 175 k-points) on 16 vCPUs, summing to 68 min.", "r²SCAN single point (4 atoms, 324 k-points): 4 s on 4 vCPUs (AMD EPYC).", "Together these used 24 vCPU-hours.", "Its runs, timed or not, include those on the perfect crystal."]}}